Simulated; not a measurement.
{"formula": "BeCN2", "space_group": "Cm", "property": "relaxed structure and formation energy", "method": {"name": "r²SCAN+rVV10", "program": "dft", "known_error": "On layered crystals in our tests, it missed measured formation enthalpies by 0.08 eV per atom and volumes by 1.9% on average. Its competing phases and elements may have used any of our builds. Put on one zero, their energies agreed within 0.13 meV per atom in nine of ten, but about one magnetic run in fifty ended in another state."}, "notes": ["A learned potential took the relaxation's first steps, and DFT finished it. No distortion of lower symmetry was looked for, except any that an order of spins or orbitals brings, so the crystal may be unstable against one.", "The hull is built from a list of measured and predicted phases of these elements, in the same method. Most of those were relaxed by a learned potential and then loosely by DFT, which in a few left the potential's cell as it was.", "A label such as N1 counts that element's sites, in the structure's order.", "The formation energy is relative to hcp Be, graphite and N₂ molecules.", "The gap in r²SCAN+rVV10 is typically 20 to 30% too narrow, by our tests."], "values": {"formation_energy_eV_per_atom": -0.53, "energy_above_hull_meV_per_atom": 117, "cohesive_energy_eV_per_atom": 5.83, "band_gap_eV": 2.63, "gap_is_direct": false, "least_direct_gap_eV": 3.01, "density_g_per_cm3": 2.3, "volume_Å3_per_atom": 8.87, "magnetic_order": "none", "dimensions_of_bonding": 2, "is_polar": true, "nearest_neighbours_Å": {"C–N": 1.29, "Be–N": 1.53}, "neighbours": {"Be": "3 N (2 at 1.53 and 1 at 1.63 Å) [BeN₃ trigonal plane]", "C": "3 N (1 at 1.29 and 2 at 1.43 Å)", "N1": "2 C at 1.43 Å (119° apart) and 1 Be at 1.63 Å", "N2": "1 C at 1.29 Å and 2 Be at 1.53 Å"}, "shortest_distances_of_other_pairs_Å": {"Be–Be": 2.46}, "lowest_mixture_of_other_formulas": [{"formula": "Be3N2", "space_group": "Ia-3", "share_of_atoms": 0.417, "formation_energy_eV_per_atom": -1.261, "structure_is_from": "the Materials Project"}, {"formula": "N2", "space_group": "P4_2/mnm", "share_of_atoms": 0.333, "formation_energy_eV_per_atom": -0.047, "structure_is_from": "the Materials Project"}, {"formula": "C", "share_of_atoms": 0.25}], "energy_above_that_mixture_meV_per_atom": 10}, "structure": {"cell": {"a": 6.622, "b": 2.461, "c": 4.56, "beta": 107.24}, "sites": [["Be", "2a", 0, 0, 0], ["C", "2a", 0.4977, 0, 0.4811], ["N", "2a", 0.0003, 0, 0.6427], ["N", "2a", 0.494, 0, 0.1969]], "relaxed_in": "r²SCAN+rVV10", "before_relaxation": {"source": "a calculated one from the Alexandria database", "space_group": "Cm", "cell": {"a": 7.85, "b": 2.474, "c": 4.573, "beta": 105.74}, "sites": [["Be", "2a", 0, 0, 0], ["C", "2a", 0.4998, 0, 0.4825], ["N", "2a", 0.0004, 0, 0.643], ["N", "2a", 0.499, 0, 0.1981]]}}, "notes_on_the_results": {"notes": ["Through its 3 N, Be shares corners with 2 Be (Be–N–Be 107°) and 4 C. Through its 3 N, C shares corners with 4 Be and 2 C (C–N–C 119°).", "The strongest bonds, judged by their lengths, form layers, and the shortest contact between those is Be–N at 3.12 Å.", "The crystal lies 117 meV per atom above another structure of this formula, one from our own calculations in space group Cmc2_1. That structure has a formation energy of −0.647 eV per atom and 7.5 Å³ per atom, and is listed with 8 atoms in its primitive cell. On its own mesh of k-points, that structure's gap is 1.3 eV in r²SCAN+rVV10.", "No moments survive from a start with parallel spins.", "The band gap is indirect, from Γ to the zone-boundary point k = (0.5, 0.5, −0.5). The least direct gap lies at the zone-boundary point k = (1, 0, 0). Here k is in the reciprocal axes of the conventional cell."]}, "run_times": {"relaxation_and_ground_state": ["The learned potential PET-MAD, first guess at the structure, which DFT may not use (4 atoms): 20 s on 4 vCPUs (AMD EPYC).", "r²SCAN+rVV10 single point (4 atoms, 225 k-points, spin-polarised): 8 s on 4 vCPUs (AMD EPYC).", "r²SCAN+rVV10 relaxation, 2 runs (4 atoms): 6 s (240 k-points, 3 steps) and 9 s (225 k-points, 10 steps) on 4 vCPUs (AMD EPYC).", "r²SCAN+rVV10 relaxation (4 atoms, 1,152 k-points, 2 steps): 5 s on 16 vCPUs (AMD EPYC).", "r²SCAN+rVV10 single point with band energies, 2 runs (4 atoms, 240 k-points): 5 s (bands at 17 k-points) and 8 s (bands at 432 k-points) on 4 vCPUs (AMD EPYC).", "Together these used 5.1 vCPU-minutes."]}}